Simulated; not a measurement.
{"formula": "PdSnS4", "space_group": "C2/m", "property": "Mössbauer parameters", "of": {"nucleus": "119Sn"}, "method": {"name": "r²SCAN+rVV10", "program": "dft", "known_error": "In our tests its isomer shifts missed 27 measured ones by 0.12 mm/s on average, and its splittings were typically a quarter off, and too large for tin(II)."}, "notes": ["The parameters are for atoms at rest. Velocities are for the γ ray of 23.87 keV. The splitting has the sign of eQVzz, for the excited level's tabulated quadrupole moment Q of −132 mb (Stone, IAEA, INDC(NDS)-0833, 2021).", "The isomer shift is against CaSnO₃ or SnO₂, from the density at the nucleus by a straight line that is fitted to the measured shifts of 27 sites. How well it ranks similar crystals hasn't been tested.", "Spin–orbit coupling is left out, which can move the gradients at and beside Sn. In our tests it moved some heavy elements' by next to nothing, and Bi's in Bi₂Se₃ by over half.", "Where the asymmetry is near 1, the signs and Vzz's axis say little."], "caution": "The crystal's structure or ground state is in some doubt; see the notes after the results.", "structure": {"cell": {"a": 11.286, "b": 3.605, "c": 6.189, "beta": 100.65}, "sites": [["Pd", "2a", 0, 0, 0], ["Sn", "2d", 0, 0.5, 0.5], ["S", "4i", 0.1268, 0, 0.3572], ["S", "4i", 0.3819, 0, 0.1071]], "relaxed_in": "r²SCAN+rVV10", "starting_structure": "a calculated one from the Alexandria database"}, "values": {"sites": {"Sn": {"isomer_shift_mm_per_s": 1.24, "quadrupole_splitting_mm_per_s": -0.35, "Vzz_1e21_V_per_m2": 3.65, "asymmetry": 0.95, "Vzz_axis": "at 53° to its shortest bond (to S)"}}}, "ground_state": {"method": "r²SCAN+rVV10", "program": "dft", "energy_above_hull_meV_per_atom": 37, "magnetic_order": "none"}, "notes_on_the_results": {"notes": ["By Löwdin's projections, Sn's valence shell holds 1.19 s and 1.99 p electrons, of which the p orbital along the axis of Vzz holds 0.64 electrons, and the two across it 0.67 each on average. These counts move charge from anions to cations, so they compare only between sites with like neighbours, and to about 0.03 electron. In our tests an imbalance of under 0.2 electron followed the gradient poorly. In a few test crystals an s electron was worth about +3.6 mm/s of shift, and a p electron −0.4.", "The remaining notes are on the crystal's structure and ground state.", "At its size, the gap in r²SCAN+rVV10 is typically 20 to 40% too narrow, by our tests, and can be under half the real one."]}, "run_times": {"this_property": ["r²SCAN+rVV10 single point with electric field gradients (6 atoms, 300 k-points): 12 s on 4 vCPUs (AMD EPYC).", "r²SCAN+rVV10 single point (6 atoms, 300 k-points): 16 s on 4 vCPUs (AMD EPYC).", "Together these used 1.9 vCPU-minutes."]}}